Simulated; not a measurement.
{"formula": "PbAl3(BO3)4", "space_group": "R32", "property": "electric field gradients and quadrupole couplings", "method": {"name": "r²SCAN", "program": "dft", "known_error": "In our tests on 74 crystals, none a known magnet or with a U, 83 quadrupole couplings lay typically 10% from the measured ones, but small ones can be far off, and in four salts with nearly degenerate d orbitals Fe's Mössbauer splittings were mostly 1.6 to 3 times too large."}, "notes": ["The gradients are for atoms at rest. Vzz is the tensor's principal value of largest size. A coupling is the size of eQVzz/h, for the isotope's tabulated quadrupole moment Q (Stone, IAEA, INDC(NDS)-0833, 2021). A site's number counts its element's sites in the structure's order.", "Spin–orbit coupling is left out, which can move the gradients at and beside Pb. In our tests it moved some heavy elements' by next to nothing, and Bi's in Bi₂Se₃ by over half.", "We haven't compared a gradient at Pb with measurement, so the known error doesn't cover it.", "The gradients are those of the magnetic state, whose order, uneven filling of the orbitals or slight distortion can give a site a gradient or an asymmetry that the structure's symmetry forbids. Where it makes a site's atoms differ, the largest is given. An NQR line leaves out the hyperfine field of that order, which would split it.", "The remaining notes are on the crystal's structure and ground state.", "Without a U, r²SCAN can turn an insulating oxide or halide with moments into a metal.", "r²SCAN can give a metal moments that are too large, or that the real one lacks, and can choose the wrong order."], "caution": "Some of these results are doubtful; see the notes after them.", "values": {"sites": {"Pb": {"Vzz_1e21_V_per_m2": -8.02, "asymmetry": 0.0}, "Al": {"Vzz_1e21_V_per_m2": 0.37, "asymmetry": 0.18, "Vzz_axis": "at 73° to its shortest bond (to O)", "isotope": "27Al", "quadrupole_coupling_size_MHz": 1.31, "highest_NQR_line_MHz": 0.39}, "B1": {"Vzz_1e21_V_per_m2": 2.95, "asymmetry": 0.0, "isotope": "11B", "quadrupole_coupling_size_MHz": 2.9, "highest_NQR_line_MHz": 1.45}, "B2": {"Vzz_1e21_V_per_m2": 2.78, "asymmetry": 0.0, "isotope": "11B", "quadrupole_coupling_size_MHz": 2.73, "highest_NQR_line_MHz": 1.36}, "O1": {"Vzz_1e21_V_per_m2": -6.81, "asymmetry": 0.86, "isotope": "17O", "quadrupole_coupling_size_MHz": 4.21, "highest_NQR_line_MHz": 1.14}, "O2": {"Vzz_1e21_V_per_m2": -8.5, "asymmetry": 0.68, "isotope": "17O", "quadrupole_coupling_size_MHz": 5.26, "highest_NQR_line_MHz": 1.47}, "O3": {"Vzz_1e21_V_per_m2": -7.36, "asymmetry": 0.43, "isotope": "17O", "quadrupole_coupling_size_MHz": 4.56, "highest_NQR_line_MHz": 1.32}}}, "structure": {"cell": {"a": 9.355, "c": 7.242}, "sites": [["Pb", "3a", 0, 0, 0], ["Al", "9d", 0.5578, 0, 0], ["B", "3b", 0, 0, 0.5], ["B", "9e", 0.4435, 0, 0.5], ["O", "9e", 0.5907, 0, 0.5], ["O", "9e", 0.8517, 0, 0.5], ["O", "18f", 0.0344, 0.2224, 0.1906]], "relaxed_in": "r²SCAN", "starting_structure": "a calculated one from the Alexandria database"}, "ground_state": {"method": "r²SCAN", "program": "dft", "energy_above_hull_meV_per_atom": 21, "magnetic_order": "ferromagnetic", "kind_of_order_is_decided_in_this_method": false}, "notes_on_the_results": {"notes": ["By Löwdin's projections, Al's p orbital along the axis of Vzz holds 0.40 electrons, and the two across it 0.41 each on average. These counts move charge from anions to cations, so they compare only between sites with like neighbours, and to about 0.03 electron. In our tests an imbalance of under 0.2 electron followed the gradient poorly.", "At Pb, B1, B2, O1, O2 and O3, a coarser mesh of k-points may change the gradient by up to a quarter, or by 0.04 × 10²¹ V/m² where it is small.", "Where the asymmetry is near 1, Vzz's sign and axis say little.", "The remaining notes are on the crystal's structure and ground state.", "The magnetic order is undecided, since no order with opposed spins was tried.", "The ground state's Fermi level lies about 0.6 eV below a gap of about 5.0 eV, with 1 hole between them for every 20 atoms.", "By the formula's charges, its Pb has a partly filled s shell, so in the real crystal those ions may split into two valences, and have no moments. In our tests the lowest forms of BaBiO₃, SrBiO₃ and BiO₂ had two Bi sites and no moments."]}, "run_times": {"this_property": ["r²SCAN single point with electric field gradients, 2 runs (20 atoms, spin-polarised): 45 s (540 k-points) and 2.0 min (11×11×11 k-mesh) on 16 vCPUs (Intel Xeon).", "r²SCAN single point (20 atoms, 540 k-points, spin-polarised): 46 s on 16 vCPUs (Intel Xeon).", "Together these used 56 vCPU-minutes."]}}